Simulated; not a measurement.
{"property": "binding of a point defect to a dislocation", "host": "GaAs", "host_structure": "zinc-blende", "dislocation": "perfect 60° dislocation", "burgers_vector": "1/2⟨110⟩, 4.01 Å long", "line": "⟨110⟩", "glide_plane": "{111}", "core": "Ga core", "form": "glide set, with a 5/7 ring and a single period (rings as seen along the line)", "defect": "C in place of As", "series": ["Substitutes for As, and its vacancy, at the perfect 60° dislocation (Ga core) in GaAs, by defect", "C in place of As at the dislocations of GaAs, by dislocation"], "definition": "The defect's energy in the perfect crystal less that at its best place found at the core, each over the same cell without it, so that a positive value means attraction. The defect is defined by the atoms added and removed, and may take any shape. The main value has the Fermi level at the middle of each method's own gap, and on each side the charge that HSE06 makes stable there, among those found. The cores' own bands keep their filling.", "cell": "A periodic cell of 576 atoms, 16.0 Å long along the line, has two straight dislocations of opposite sign. Each lies 20 Å from the nearest other, and the cell was strained to cancel its mean stress, except along the line. They were begun undissociated, and the cell is too small for widely split partials. The two cores are chemically unlike, and can carry opposite charges, which shifts each one's electrostatic potential. One dislocation takes the defect.", "method": "Plane-wave PAW DFT in our DFT code, at 0 K, with no vibrations or spin–orbit coupling. Every run has a cutoff of 330 eV (the middle of its fade, and below the program's default for many elements), with our DFT code's larger frozen core for As, and Gaussian smearing of 0.01 eV. r²SCAN relaxed the structures, at its own lattice. The values in HSE06 and a dielectric-dependent r²SCAN hybrid (8.6% exact exchange, which is 1/ε∞ in r²SCAN) are single points on those. Each supercell's energy follows our DFT code's search for lower electronic states, magnetic ones included. The reference is a perfect supercell of 576 atoms with the same length along the line. Forces are under 0.02 eV/Å, at the k-point (¼, ¼, ¼). Charged cells have Kumagai and Oba's correction, with r²SCAN's static permittivity (a mean of 13.7), and the two cells are aligned by the potential at the atoms farthest from the cores. A charge counts only where our own test finds its carriers bound to the defect, and not spread through the cell or along a core. A carrier that only a hybrid's own relaxation would trap is missed.", "search": "At the core the learned potential PET-MAD made 57 relaxations, from unlike sites and from random leaps. At each charge of the main search another learned potential relaxed 37 starts. DFT relaxed 19 structures: the lowest of those and some sites picked for their strain or bonding, and at other charges its own lowest and some with a bond opened. The perfect crystal was searched likewise, with 3 in DFT.", "known_errors": "This kind of calculation missed its small check against measurements. In Si, r²SCAN binds neutral O 44% and neutral B 90% more strongly than measured, and neutral Au 53% more weakly, though measurements average over sites. A weaker check of sites, mostly against images of nitride alloys, passed with 9 of 10: in eight cases in GaN, AlN and diamond (four from one experiment) r²SCAN puts the solute on the observed side of the core, as its size alone would, and in GaN it picks the dislocation that gathers more Al, but not the one that gathers more Mg. Binding energies in other hosts, and the charge levels, are unchecked. In 15 repeats, a cell with 1.8 times the atoms changed r²SCAN's binding by 0.025 eV (3%) on average, and by up to 0.08 eV (20%) for a charged dopant in GaAs. In 5, a longer line changed it by 0.016 eV (1%) on average. In 29 random cases, two searches from different seeds, one twice as wide and neither with exchanges of atoms, gave main values within 0.05 eV in 25. For a vacancy and an interstitial in SiC they differed by 0.6 and 0.7 eV (19 and 66%). In 6 cases the energy at some charge differed by over 0.1 eV, so the other charges and the levels are less sure. On 67 bindings in 14 semiconductors, r²SCAN in VASP differed by 0.024 eV (2%) on average, and at most by 0.18 eV (43%), for Cu in InP. That leaves out five in which VASP ended in another spin state, and those in which it gave no value. In 58 tests of r²SCAN, PBEsol and RPBE on small cells, these settings gave forces within 0.5% of those at 600 eV with the default cores.", "doubts": ["A charged defect's binding here includes the electrostatic potential of a charged line, which depends on the distance to the other core, and in a real crystal on its screening."], "charge": {"at_the_core": -1, "in_the_perfect_crystal": -1}, "binding_energy_eV": {"r²SCAN": 0.69, "HSE06": 0.71, "dielectric-dependent r²SCAN hybrid": 0.73}, "agreement": "All find attraction. They span 0.04 eV, or 6% of their mean size.", "by_charge": {"+3": {"r²SCAN at the core": "leaves holes in a band", "r²SCAN in the perfect crystal": "not calculated"}, "+1": {"r²SCAN at the core": "4 Ga at 1.93–2.04 Å, 0.0 μB, but not stable while the clean core is neutral, so the core itself may hold these carriers", "r²SCAN in the perfect crystal": "leaves holes in a band"}, "0": {"r²SCAN at the core": "4 Ga at 1.94–2.04 Å, 1.0 μB, but not stable while the clean core is neutral, so the core itself may hold these carriers", "r²SCAN in the perfect crystal": "leaves holes in a band"}, "−1": {"r²SCAN at the core": "4 Ga at 1.98–2.03 Å, 0.0 μB", "r²SCAN in the perfect crystal": "4 Ga at 2.04 Å, 0.0 μB", "binding_eV": {"r²SCAN": 0.69, "HSE06": 0.71}}}, "charge_levels": {"about": "Transitions between the charges that count, in eV above the perfect crystal's valence edge, so with no shallow, hydrogen-like ones. HSE06 has only the charges that r²SCAN makes stable, or nearly so, in or near its gap, at the core or in the crystal. The core's are given only within the window in which the clean core stays neutral, as judged by the clean array's bands and by opening or forming a bond to trap two carriers, with like trials of one.", "r²SCAN": {"crystal's_gap": 0.96, "in_the_perfect_crystal": "none found", "window": [0.16, 0.72], "at_the_core": "none found", "binding_eV_with_the_Fermi_level_at_the_window's_ends": [0.69, 0.69]}, "HSE06": {"crystal's_gap": 1.36, "in_the_perfect_crystal": "none found", "window": [0.17, 1.08], "at_the_core": "none found", "binding_eV_with_the_Fermi_level_at_the_window's_ends": [0.71, 0.71]}}, "by_place": {"about": "r²SCAN's binding at each unlike place that it relaxed, with the charge −1 there and in the perfect crystal.", "columns": ["x from the core's middle (Å)", "y", "the clean site's volume (% over the crystal's)", "nearest atoms", "binding (eV)"], "rows": [[-0.5, 3.3, -5.9, "4 Ga at 1.98–2.03 Å", 0.69], [2.7, 3.2, -4.8, "4 Ga at 1.99–2.03 Å", 0.41], [-3.8, 3.0, -2.0, "4 Ga at 1.99–2.04 Å", 0.34], [-2.1, -0.2, 2.1, "4 Ga at 1.97–2.09 Å", 0.2], [-9.8, 9.5, 0.2, "4 Ga at 2.04–2.05 Å", 0.03, "between the dislocations"], [-0.6, 3.4, -5.9, "4 Ga at 1.95–2.03 Å", -0.16], [-0.1, -3.4, 15.2, "4 Ga at 2.05–2.17 Å", -0.93]]}, "structures_in_r²SCAN": {"about": "Of the main states. Atoms are given in Å from the guest, with z along the line, and at the core y normal to {111}. The crystal's nearest neighbours are 2.45 Å apart. A Löwdin charge depends on its basis, and suits only a comparison of the two places.", "clean_core": {"period_ang": 4.01, "in_8.02_ang_of_line": {"rings_of_3_4_5_or_7_atoms": {"5": 2, "7": 6}, "atoms_without_their_four_usual_neighbours": {"Ga bonded to 2 As and 1 Ga": 2, "Ga bonded to 3 As and 1 Ga": 2}}, "shortest_and_longest_bonds_ang": {"Ga–As": [2.38, 2.65], "Ga–Ga": [2.42, 2.42]}, "least_and_greatest_bond_angle_deg": [93, 143]}, "at_the_core": {"ang_from_the_core's_middle": 3.3, "side": "the extra half-plane's (compressed)", "clean_site's_Voronoi_volume_percent_over_the_crystal's": -5.9, "clean_site's_neighbours": {"Ga": 4}, "electron's_potential_energy_at_the_clean_site_over_the_far_atoms'_eV": 0.1, "nearest_atoms": "4 Ga at 1.98–2.03 Å", "ang_off_its_site": 0.14, "host_atoms_that_moved_over_0.3_bonds": 0, "Lowdin_charge_e": -0.78, "moment_added_to_the_cell_muB": 0.0, "charge_correction_eV": 0.04, "atoms": ["C 0.00 0.00 0.00", "Ga 0.28 -1.87 0.60", "Ga -0.97 0.58 -1.65", "Ga 1.87 0.71 -0.14", "Ga -0.99 0.65 1.65", "As 3.19 -0.09 1.72", "As -3.23 -0.28 -1.77", "Ga 2.49 -2.42 1.48", "As -1.19 3.01 -1.97", "As 2.17 3.11 -0.17", "As -1.57 -3.44 0.49", "As 3.15 -0.11 -2.16", "As -1.18 3.06 1.96", "As -0.04 -0.09 3.84", "As -3.22 -0.25 2.15", "As -0.06 -0.06 -3.95", "Ga 0.34 -2.31 -3.22", "Ga -2.88 -2.70 -1.52", "Ga 2.63 -2.47 -2.45"]}, "in_the_perfect_crystal": {"nearest_atoms": "4 Ga at 2.04 Å", "ang_off_its_site": 0.0, "host_atoms_that_moved_over_0.3_bonds": 0, "Lowdin_charge_e": -0.75, "moment_added_to_the_cell_muB": 0.0, "charge_correction_eV": 0.04, "atoms": ["C 0.00 0.00 0.00", "Ga 1.92 0.68 0.00", "Ga 0.00 -2.04 0.00", "Ga -0.96 0.68 1.67", "Ga -0.96 0.68 -1.67", "As 1.12 -3.19 1.94", "As 1.12 -3.19 -1.95", "As -2.24 -3.19 0.00", "As 3.38 0.01 1.94", "As -3.37 0.01 1.96", "As -1.13 3.18 1.96", "As 3.38 0.01 -1.94", "As 2.26 3.18 0.00", "As -3.37 0.01 -1.96", "As -1.13 3.18 -1.96", "As -0.01 0.01 3.91", "As -0.01 0.01 -3.92"]}}, "run_times": ["r²SCAN relaxation of the host alone in the dipole's cell, with a search for lower electronic states, in our DFT code (576 atoms): 45 s on one H200.", "a search of a defect's sites and shapes, with the learned potential PET-MAD, 2 runs (576 atoms): 131 to 161 s each on 16 vCPUs (AMD EPYC).", "r²SCAN relaxation of the defect in the dipole's cell, with a search for lower electronic states, in our DFT code, 19 runs (576 atoms): 47 to 156 s each on one H100.", "relaxations with a learned potential, and not DFT, 7 runs (576 atoms): 4 to 12 s each on one shared H100.", "r²SCAN relaxation of the host after the guest has left, in the dipole's cell, with a search for lower electronic states, in our DFT code, 5 runs (576 atoms): 50 to 62 s each on one H100.", "HSE06 single point of the defect in the dipole's cell, with a search for lower electronic states, in our DFT code, 2 runs (576 atoms): 96 to 98 s each on one H100.", "HSE06 single point of the host alone in the dipole's cell, with a search for lower electronic states, in our DFT code (576 atoms): 92 s on one H200.", "r²SCAN relaxation of carriers that the clean core traps, in the dipole's cell, with a search for lower electronic states, in our DFT code, 5 runs (576 atoms): 67 to 129 s each on one H100.", "r²SCAN relaxation of carriers that the clean core traps, in the dipole's cell, with a search for lower electronic states, in our DFT code (576 atoms): 73 s on one H200.", "dielectric-dependent r²SCAN hybrid single point of the defect in the dipole's cell, with a search for lower electronic states, in our DFT code (576 atoms): 126 s on one H100.", "dielectric-dependent r²SCAN hybrid single point of the host alone in the dipole's cell, with a search for lower electronic states, in our DFT code (576 atoms): 111 s on one H200.", "r²SCAN relaxation of the host alone in the perfect supercell, with a search for lower electronic states, in our DFT code (576 atoms): 41 s on one H100.", "r²SCAN relaxation of the defect in the perfect supercell, with a search for lower electronic states, in our DFT code, 3 runs (576 atoms): 49 to 56 s each on one H200.", "HSE06 single point of the defect in the perfect supercell, with a search for lower electronic states, in our DFT code (576 atoms): 93 s on one H200.", "HSE06 single point of the host alone in the perfect supercell, with a search for lower electronic states, in our DFT code (576 atoms): 87 s on one H200.", "dielectric-dependent r²SCAN hybrid single point of the defect in the perfect supercell, with a search for lower electronic states, in our DFT code (576 atoms): 117 s on one H200.", "dielectric-dependent r²SCAN hybrid single point of the host alone in the perfect supercell, with a search for lower electronic states, in our DFT code (576 atoms): 114 s on one H200."]}